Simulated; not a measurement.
{"formula": "TlBa3I2", "space_group": "Immm", "property": "Bader charges", "method": {"name": "r²SCAN+rVV10, with Bader's analysis of the density", "program": "our DFT code", "known_error": "In our tests on over 100 crystals, our DFT code's and VASP's mean charges of an element differed by 0.01 e in the median, and by about 0.3 e at most, in perchlorates, where our DFT code's match a calculation with all the electrons."}, "notes": ["A Bader charge is not an oxidation state: in a salt it's usually smaller, and in an alloy it also counts how the atoms share the space.", "Our own script averages the atoms' charges, and gives any maximum of the density on a bond between two like atoms of a non-metal or metalloid to those atoms.", "Electrons between the atoms, as in an electride, count as an atom's unless the density has a maximum there.", "The values leave out spin–orbit coupling."], "structure": {"cell": {"a": 4.696, "b": 7.058, "c": 15.992}, "sites": [["Tl", "2a", 0, 0, 0], ["Ba", "2d", 0.5, 0, 0.5], ["Ba", "4j", 0.5, 0, 0.155], ["I", "4i", 0, 0, 0.3262]], "relaxed_in": "r²SCAN+rVV10", "starting_structure": "a calculated one from the Alexandria database"}, "values": {"mean_charges_e": {"Tl": -1.89, "Ba": 1.24, "I": -0.92}, "mean_basin_volumes_Å3": {"Tl": 62.0, "Ba": 32.5, "I": 52.8}}, "ground_state": {"method": "r²SCAN+rVV10", "program": "our DFT code", "energy_above_hull_meV_per_atom": 7, "magnetic_order": "none"}, "run_times": {"this_property": ["Our DFT code, r²SCAN+rVV10 single point with Bader charges (6 atoms, 432 k-points): 41 s on 4 vCPUs (Intel Xeon)."]}}